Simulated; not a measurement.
{"formula": "NaBO2", "space_group": "R-3c", "property": "relaxed structure and ground state", "method": {"name": "rVV10", "program": "VASP 6.6.1", "in_general": "The crystal is relaxed with density functional theory in VASP, a plane-wave PAW code, using rVV10, a nonlocal van der Waals functional, with spin. DFT starts from a learned potential's guess (PET-MAD or PET-OMat) where that lies near the starting structure, and from the starting structure too where the guess goes far. A few collinear magnetic orders are tried wherever a moment survives, and the relaxation keeps the starting symmetry unless such an order lowers it. All this is at 0 K, for perfectly ordered crystals, without zero-point energy, spin–orbit coupling or a Hubbard U. VASP gives the energies, forces and stresses, and our own optimiser moves the atoms and the cell, with the stress corrected for the finite cutoff."}, "structure": {"cell": {"a": 11.934, "c": 6.358}, "sites": [["Na", "18e", 0.4368, 0, 0.25], ["B", "18e", 0.1217, 0, 0.25], ["O", "18e", 0.2318, 0, 0.25], ["O", "18e", 0.8829, 0, 0.25]], "relaxed_in": "rVV10", "starting_structure": "a calculated one from the Materials Project", "before_relaxation": {"space_group": "R-3c", "cell": {"a": 11.839, "c": 6.311}, "sites": [["Na", "18e", 0.4368, 0, 0.25], ["B", "18e", 0.1218, 0, 0.25], ["O", "18e", 0.2323, 0, 0.25], ["O", "18e", 0.8832, 0, 0.25]]}}, "values": {"volume_Å3_per_atom": 10.89, "density_g_per_cm3": 2.51, "formation_energy_eV_per_atom": -2.395, "band_gap_eV": 4.01, "least_direct_gap_eV": 4.01, "magnetic_order": "none"}, "notes_on_the_results": {"notes": ["Relaxed NaBO₂: space group R-3c, 24 atoms in the primitive cell, 10.89 Å³ per atom, 2.51 g/cm³", "Neighbours: Na has 7 O (3 at 2.45, 2 at 2.47 and 2 at 2.61 Å). B has 3 O (1 at 1.31 and 2 at 1.43 Å). O1 has 1 B at 1.31 Å and 5 Na (3 at 2.45 and 2 at 2.61 Å). O2 has 2 B at 1.43 Å (124° apart) and 2 Na at 2.47 Å. The shortest Na–B distance is 2.85 Å and Na–Na 3.01 Å.", "Formation energy: −2.395 eV per atom, from bcc Na (space group Im-3m), α-rhombohedral B (space group R-3m) and O₂ molecules.", "Magnetism: no moments survive from a start with parallel spins.", "Band gap (rVV10): 4.01 eV, direct, at Γ."]}, "run_times": {"this_calculation": ["The learned potential PET-MAD, first guess at the structure, which DFT may not use (24 atoms): 12 s on 4 vCPUs (Intel Xeon).", "VASP, rVV10 single point, 2 runs (24 atoms): 44 s (3×3×3 k-mesh, spin-polarised, light settings) and 47 s (80 k-points) on 32 vCPUs (AMD EPYC).", "The learned potential PET-OMat, finite-difference Hessian to precondition DFT's relaxation (24 atoms): 13 s on 4 vCPUs (Intel Xeon).", "VASP, rVV10 relaxation (24 atoms, 3×3×3 k-mesh, 3 steps): 86 s on 32 vCPUs (AMD EPYC).", "VASP, rVV10 single point with band energies (24 atoms, 54 k-points, bands at 51 k-points): 1.9 min on 32 vCPUs (AMD EPYC).", "Together these used 2.6 vCPU-hours."]}}